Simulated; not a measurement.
{"series": "Loss of F from SiFₙCl₄₋ₙ as a radical, in the gas", "what_changes": "the number of F ligands, n", "about": "These values are gathered from the members' own records, and the series may have further members that aren't given here. A pair of members is compared in the methods that have both. The methods disagree on it if two put it in opposite orders, each by more than any stated margin, and it's otherwise too close to tell if one is within that margin. Signs are counted likewise. A percentage is null where the mean size is within the margin. Agreement between methods doesn't show that they're right.", "quantities": [{"quantity": "the reaction's enthalpy at 298 K, in kJ/mol", "methods_and_checks": ["Single points, in Gaussian bases, on PBE0-D3(BJ) structures, with shared vibrational and spin–orbit terms. CCSD(T) is in a triple-zeta basis, with MP2's correction to quadruple zeta. A member may never have been made. The check that follows covers only the members that are marked as within it. On 36 measured main-group bond enthalpies (nearly all to H, halogens or alkyls, and none of them to Ga or In), ωB97M-V is off by a mean of 10 kJ/mol (3.1%), and passes the marks that were set beforehand."], "members": [{"member": "SiFCl3", "note": "It's within the check.", "ωB97M-V": 644.2, "PBE0-D3(BJ)": 614.3, "r²SCAN-D4": 624.3, "ωB97M(2)": 642.0, "CCSD(T)": 645.4}, {"member": "SiF2Cl2", "note": "It's within the check.", "ωB97M-V": 658.1, "PBE0-D3(BJ)": 629.2, "r²SCAN-D4": 639.2, "ωB97M(2)": 655.3, "CCSD(T)": 661.2}, {"member": "SiF3Cl", "note": "It's within the check.", "ωB97M-V": 670.4, "PBE0-D3(BJ)": 642.5, "r²SCAN-D4": 652.5, "ωB97M(2)": 666.5, "CCSD(T)": 675.1}, {"member": "SiF4", "note": "It's within the check.", "ωB97M-V": 681.2, "PBE0-D3(BJ)": 654.2, "r²SCAN-D4": 664.1, "ωB97M(2)": 675.5, "CCSD(T)": 686.8}], "agreement": {"margin": 4.0, "all methods": {"on_each_member's_sign": {"agree": 4, "disagree": 0}, "on_each_pair's_order": {"agree": 6, "disagree": 0}}, "PBE0-D3(BJ) against ωB97M-V": {"on_each_member's_sign": {"agree": 4, "disagree": 0}, "on_each_pair's_order": {"agree": 6, "disagree": 0}, "mean_difference": -28.4, "mean_absolute_difference_as_percent_of_the_mean_size": 4.3, "mean_absolute_difference_in_changes_between_members_as_percent_of_their_mean_size": 7.9}, "r²SCAN-D4 against ωB97M-V": {"on_each_member's_sign": {"agree": 4, "disagree": 0}, "on_each_pair's_order": {"agree": 6, "disagree": 0}, "mean_difference": -18.5, "mean_absolute_difference_as_percent_of_the_mean_size": 2.8, "mean_absolute_difference_in_changes_between_members_as_percent_of_their_mean_size": 7.6}, "ωB97M(2) against ωB97M-V": {"on_each_member's_sign": {"agree": 4, "disagree": 0}, "on_each_pair's_order": {"agree": 6, "disagree": 0}, "mean_difference": -3.65, "mean_absolute_difference_as_percent_of_the_mean_size": 0.6, "mean_absolute_difference_in_changes_between_members_as_percent_of_their_mean_size": 9.4}, "CCSD(T) against ωB97M-V": {"on_each_member's_sign": {"agree": 4, "disagree": 0}, "on_each_pair's_order": {"agree": 6, "disagree": 0}, "mean_difference": 3.65, "mean_absolute_difference_as_percent_of_the_mean_size": 0.6, "mean_absolute_difference_in_changes_between_members_as_percent_of_their_mean_size": 12.0}}}, {"quantity": "the length of the bond that breaks, in Å", "methods_and_checks": ["Relaxed in PBE0-D3(BJ), in the DFT code. On 33 measured gas-phase bond lengths, PBE0-D3(BJ) is off by a mean of 0.009 Å (0.5%), and passes the marks that were set beforehand."], "members": [{"member": "SiFCl3", "PBE0-D3(BJ)": 1.575}, {"member": "SiF2Cl2", "PBE0-D3(BJ)": 1.57}, {"member": "SiF3Cl", "PBE0-D3(BJ)": 1.566}, {"member": "SiF4", "PBE0-D3(BJ)": 1.561}]}]}